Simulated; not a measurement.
{"step": "Ir(CH2CHCH2)2* + H* → Ir(CH2CHCH2)* + CH3CHCH2*", "face": "Ir(111)", "about": "Part of a network of reactions for the thermal atomic layer deposition of Ir on itself. The slab was cut from the crystal at rev-vdW-DF2's lattice (a = 3.859 Å), and is 11.1 Å thick, with its lowest 67% of atoms held. In rev-vdW-DF2's tests of this slab with Cl, CO and an adatom, a finer k-mesh than the energies' moved an energy of adsorption by up to 0.02 eV (1.0%), a wider cell (where the site was the same) by 0.05 eV (2.3%), and more held layers by 0.06 eV (2.9%), where the percentages are of those energies' mean size.", "method": "Plane-wave PAW DFT in our DFT code. rev-vdW-DF2 made the structures and vibrations, from starts that learned potentials proposed, and r²SCAN+rVV10, optB88-vdW and RPBE are single points on those structures. optB88-vdW is close kin to rev-vdW-DF2, so their agreement shows little, and RPBE has no dispersion, so it binds large fragments too weakly. A star marks what is adsorbed. Each fragment is alone in its cell on a clean face, where a film that grows is crowded and rough. Energies are electronic, with no zero-point energy unless they say so. The slab is Ir96, with its lowest 64 atoms held, in a cell of 1.03 nm² by 30 Å, with a dipole correction. Its k-mesh is 2×2 shifted for structures and 3×3 shifted for energies, which are extrapolated from a Gaussian smearing of 0.2 eV. Each energy had a search for lower electronic states. rev-vdW-DF2's also tested for a magnet, and the other methods have spin only where it found one. Wavenumbers are with the slab held still, so by the reduced mass the stretch of a bond to one of its atoms is too low, by up to about half where that atom is much the lighter. Reactants and products are each at their lowest found, and apart, from runs that aren't among those timed here. Atoms count as bonded within 1.22 times the sum of their covalent radii plus 0.1 Å, and hollows of different stacking aren't told apart.", "search": "The learned potential PET-MAD began 64 scans, and refined the lowest, which it also tried at 24 other places. Another learned potential climbed from 32 copies of the lowest tops. A second search began from a low pose of Ir(CH2CHCH2)2* that DFT had relaxed. DFT tried 3 of the lowest paths, and a lower one may exist. Moves between sites and conformers are taken to be faster than the step. One calculator jumped between all these structures, which is the likely cause of any warning on its trajectory's energy.", "known_errors": ["Against 15 barriers of small molecules on Ru, Rh, Ir and NiAl, derived from measurements (three are those of functionals that match molecular beams, one of them RPBE), the mean absolute error was 0.41 eV (46% of the mean size) in rev-vdW-DF2, 0.50 (55%) in r²SCAN+rVV10, 0.35 (39%) in optB88-vdW and 0.16 (18%) in RPBE. On average rev-vdW-DF2 put the 7 from the gas 0.56 eV (77%) too low, the 5 splittings on the surface 0.29 eV (31%) too low and the 3 recombinations 0.28 eV (22%) too high. In rev-vdW-DF2, 29 differences between them of over 0.2 eV (0.87 on average) were 58% off, and 86% had the right sign. So rev-vdW-DF2 missed our pass mark (0.2 eV and 25%, with differences under 50% off and 85% right in sign). RPBE met it. Trends between faces are barely tested. No measured case had a halogen, a precursor or a large ligand, or was on Mo or a silicide.", "In all 26 whole reactions that were checked against tabulated enthalpies (of metal halides, carbonyls and RuO₄), all four methods put the way from the gaseous precursor to the film too far uphill, by a mean 1.6 to 1.9 eV a molecule (47% to 57% of the mean size). Their spread doesn't show this error, and how it's shared among the steps is unknown.", "A random 162 steps were searched again on PET-MAD alone, about three times as hard and from another seed. In rev-vdW-DF2 its top was over 0.1 eV lower (about 14% of a typical barrier) in 24, and that much higher in 11. Only 10 of the lower ones were converged saddles that lead to the products, and those were at most 0.5 eV lower.", "As a test of the program alone, VASP made r²SCAN+rVV10 single points on the same structures for 1099 steps of smaller fragments without spin. Its barriers differed from our DFT code's by a mean 0.004 eV (0.6% of their mean size), and by at most 0.03."], "outcome": "The top is a saddle that was converged on DFT's forces, with a negative curvature along its mode. DFT relaxations from its two sides gave the structures before and after it. Those could stop at 0.05 eV/Å, so either may be a shelf and no true minimum.", "top_above_the_reactants_eV": {"rev-vdW-DF2": 1.2, "r²SCAN+rVV10": 1.35, "optB88-vdW": 1.19, "RPBE": 1.06, "range": "0.29 eV, 24% of their mean size (0.16 eV without RPBE)"}, "reaction_energy_eV": {"rev-vdW-DF2": 0.2, "r²SCAN+rVV10": 0.34, "optB88-vdW": 0.13, "RPBE": -0.27, "range": "0.61 eV, 260% of their mean size (0.21 eV without RPBE)", "signs": "differ, but only by RPBE's"}, "rates": {"about": "By transition-state theory, at kT/h over the highest in free energy of the top and the two sides, with no tunnelling, diffusion or count of equivalent paths. Where two fragments meet, a constant is per site, and is to be multiplied by both coverages. The adsorbate's atoms vibrate harmonically on a rigid slab, with imaginary modes and those under 50 cm⁻¹ raised to that, which understates the entropy of what is loosely bound.", "°C": [200, 300, 400], "forward": {"rev-vdW-DF2_zero_point_change_to_the_top_eV": 0.01, "rev-vdW-DF2_prefactor_over_the_top_at_300_°C_per_s": "1.3e+13", "log10_rate_constant_per_s": {"rev-vdW-DF2": [0.3, 2.5, 4.1], "r²SCAN+rVV10": [-1.3, 1.2, 3.0], "optB88-vdW": [0.3, 2.6, 4.2], "RPBE": [1.7, 3.7, 5.1], "range": [3.0, 2.5, 2.1], "range_without_RPBE": [1.6, 1.4, 1.2]}}, "backward": {"rev-vdW-DF2_zero_point_change_to_the_top_eV": -0.1, "rev-vdW-DF2_prefactor_over_the_top_at_300_°C_per_s": "7.4e+11", "log10_rate_constant_per_s": {"rev-vdW-DF2": [2.4, 4.1, 5.2], "r²SCAN+rVV10": [2.2, 3.9, 5.1], "optB88-vdW": [1.7, 3.5, 4.7], "RPBE": [-1.3, 1.0, 2.6], "range": [3.7, 3.1, 2.6], "range_without_RPBE": [0.7, 0.6, 0.5]}}}, "in_rev-vdW-DF2": {"apart": {"Ir(CH2CHCH2)2*": "Ir to 3 Ir; C to 1 Ir (×3)", "H*": "H to 1 Ir", "Ir(CH2CHCH2)*": "Ir to 3 Ir", "CH3CHCH2*": "C to 1 Ir (×2)"}, "along_the_path": {"before": {"eV_against_the_top_on_the_structures_mesh": -0.64, "parting_Ir1–C10_Å": 2.11, "forming_C10–H18_Å": 2.6, "bonded": "Ir to 3 Ir; C to 1 Ir (×2); H to 1 Ir"}, "top": {"eV_against_the_top_on_the_structures_mesh": 0.0, "parting_Ir1–C10_Å": 2.35, "forming_C10–H18_Å": 1.52, "bonded": "Ir to 3 Ir; C to 1 Ir (×2)"}, "after": {"eV_against_the_top_on_the_structures_mesh": -0.69, "parting_Ir1–C10_Å": 3.45, "forming_C10–H18_Å": 1.11, "bonded": "Ir to 3 Ir; C to 1 Ir (×2)"}}, "at_the_top": {"bonds_to_the_slab_Å": {"Ir1–Ir(s)": [2.56, 2.6, 2.71], "C13–Ir(s)": [2.15], "C15–Ir(s)": [2.14]}, "own_bonds_Å": {"Ir1–C2": 2.19, "Ir1–C5": 2.15, "C2–C5": 1.43, "Ir1–C7": 2.2, "C5–C7": 1.43, "Ir1–C10": 2.35, "C10–C13": 1.52, "C13–C15": 1.51, "Ir1–H18": 1.62}, "bader_charge_e": 0.11, "bader_charges_e": {"Ir1": 0.28, "C2": -0.09, "C5": -0.07, "C7": -0.1, "C10": -0.09, "C13": -0.07, "C15": -0.11}, "work_function_eV": {"clean": 5.75, "with_it": 4.47}, "d_band_centre_of_the_bonded_atoms_when_clean_eV": -2.13, "largest_move_of_a_slab_atom_Å": 0.12, "wavenumbers_cm-1": "806i 52 65 79 89 126 146 160 181 255 341 355 371 381 388 462 544 558 577 691 753 760 768 862 903 915 925 926 943 998 1025 1044 1084 1115 1167 1204 1213 1275 1370 1374 1388 1450 1459 2104 2894 2919 2946 2992 3015 3020 3025 3067 3108 3112", "structure_Å": "Ir1 0.00 0.00 2.09; C2 -1.25 -1.24 3.38; H3 -2.25 -1.29 2.93; H4 -0.82 -2.21 3.66; C5 -0.84 -0.07 4.07; H6 -0.10 -0.11 4.88; C7 -1.23 1.17 3.49; H8 -0.82 2.10 3.88; H9 -2.21 1.27 3.01; C10 1.87 1.04 3.06; H11 2.74 0.43 3.35; H12 1.41 1.42 3.98; C13 2.37 2.17 2.18; H14 3.42 2.39 2.47; C15 1.56 3.44 2.16; H16 2.07 4.29 2.64; H17 0.55 3.32 2.56; H18 1.42 -0.38 2.77; Ir(s) 1.35 -0.68 0.03; Ir(s) -0.10 1.73 0.01; Ir(s) -1.48 -0.66 0.05; Ir(s) 2.68 1.72 0.10; Ir(s) 1.31 4.07 0.12"}}, "run_times": ["a search for a fragment's poses with the learned potential PET-MAD (113 atoms): 916 s on 16 vCPUs (AMD EPYC).", "a search for a step's saddles with the learned potential PET-MAD, 2 runs (114 atoms): 3,168 to 7,951 s each on 16 vCPUs (AMD EPYC, Intel Xeon).", "rev-vdW-DF2 search for a saddle and its ends in our DFT code, with the learned potential PET-MAD choosing the steps, 3 runs (114 atoms): 1,307 to 2,444 s each on 16 vCPUs (AMD EPYC, Intel Xeon).", "rev-vdW-DF2 relaxation of a slab in our DFT code (96 atoms): 58 s on 16 vCPUs (AMD EPYC).", "rev-vdW-DF2 single point on a slab in our DFT code, with a search for lower electronic states, 3 runs (96 to 114 atoms): 37 to 1,092 s each on 16 vCPUs (AMD EPYC).", "r²SCAN+rVV10 single point on a slab in our DFT code, with a search for lower electronic states, 2 runs (96 to 114 atoms): 276 to 453 s each on 16 vCPUs (AMD EPYC).", "optB88-vdW single point on a slab in our DFT code, with a search for lower electronic states, 2 runs (96 to 114 atoms): 70 to 142 s each on 16 vCPUs (AMD EPYC).", "RPBE single point on a slab in our DFT code, with a search for lower electronic states, 2 runs (96 to 114 atoms): 52 to 138 s each on 16 vCPUs (AMD EPYC).", "searches for saddles and their ends with a learned potential, and not DFT (114 atoms): 23 s on one shared H100.", "rev-vdW-DF2 force constants of an adsorbate by finite differences in our DFT code, 3 runs (114 atoms): 1,123 to 1,606 s each on 16 vCPUs (AMD EPYC)."]}